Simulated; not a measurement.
{"formula": "K2PtBr6", "space_group": "Fm-3m", "property": "surface energy and band edges", "of": {"face": "(1 1 1)", "termination": "KBr3, with Pt at 1.44 Å beneath it as cut"}, "method": {"name": "r²SCAN+rVV10 on a slab, with HSE06 for the band edges that are marked so", "program": "dft", "known_error": "In our tests on ten faces, ionisation energies were on average 0.4 eV off in HSE06 and 0.8 in r²SCAN, and up to 1.1 and 1.7 too low (MgO), and seven faces' affinities 0.3 and 0.4 eV off on average, and up to 0.9 and 1.2; the surface energy is untested."}, "notes": ["The cut breaks 13.2 K–Br (3.62 Å) bonds per nm², for the two new faces together.", "The slab is bare and stoichiometric. A learned potential (PET-OMat) chose its cut and starting positions, from which r²SCAN+rVV10 relaxed it, with its middle held. A reconstruction may have been missed.", "The values leave out spin–orbit coupling.", "The remaining notes are on the crystal's structure and ground state.", "In our tests on compounds of Rh, Ir, Pd, Pt or Au with oxygen or a halogen, the gap in r²SCAN+rVV10 was typically 30 to 50% narrower than HSE06's, which may itself be too wide."], "values": {"surface_energy_J_per_m2": 0.16, "ionisation_energy_eV": 6.44, "electron_affinity_eV": 5.23, "ionisation_energy_hse06_eV": 6.92, "electron_affinity_hse06_eV": 4.93, "gap_at_face_eV": 1.22, "tensile_surface_stress_averaged_over_directions_N_per_m": 0.1, "outer_atoms_move_out_from_slab_middle_A": {"Br": 0.01, "K": -0.32}}, "structure": {"cell": {"a": 10.227}, "sites": [["K", "8c", 0.25, 0.25, 0.25], ["Pt", "4a", 0, 0, 0], ["Br", "24e", 0.2422, 0, 0]], "relaxed_in": "r²SCAN+rVV10", "starting_structure": "a measured one from the Crystallography Open Database", "slab": {"atoms": 36, "thickness_A": 23.6, "surface_cell": {"a": 7.23, "b": 7.23, "gamma": 120.0}}}, "ground_state": {"method": "r²SCAN+rVV10", "program": "dft", "energy_above_hull_meV_per_atom": 0, "magnetic_order": "none"}, "run_times": {"this_property": ["The learned potential PET-OMat, first guess at the structure, which DFT may not use (9 atoms): 10 s on 4 vCPUs (AMD EPYC).", "The learned potential PET-OMat, screening and relaxations of candidate slabs, 3 runs (at most 128 atoms): from 35 s (1 face) to 3.0 min (7 faces) on 16 vCPUs (AMD EPYC), summing to 4.7 min.", "r²SCAN+rVV10 relaxation in a fixed cell, 6 runs (cell with vacuum): from 13 s (36 atoms, 9 k-points, 2 steps) to 54 s (72 atoms, 3 k-points, 4 steps) on 16 vCPUs (AMD EPYC), summing to 2.8 min.", "r²SCAN+rVV10 single point, 6 runs: from 9 s (9 atoms, 42 k-points) to 41 s (27 atoms, 6 k-points, cell with vacuum) on 4 vCPUs (AMD EPYC), summing to 2.2 min.", "r²SCAN+rVV10 single point, 6 runs: from 11 s (9 atoms, 99 k-points) to 45 s (72 atoms, 9 k-points, cell with vacuum) on 16 vCPUs (AMD EPYC), summing to 2.2 min.", "r²SCAN+rVV10 single point with band energies, 3 runs (cell with vacuum): from 15 s (36 atoms, 9 k-points, bands at 7 k-points) to 94 s (72 atoms, 9 k-points, bands at 15 k-points) on 16 vCPUs (AMD EPYC), summing to 2.4 min.", "r²SCAN+rVV10 single point with band energies, 2 runs (9 atoms, bands at 1 k-point): 5 s (3×3×3 k-mesh) and 6 s (4×4×4 k-mesh) on 4 vCPUs (AMD EPYC).", "HSE06 single point (9 atoms, 4×4×4 k-mesh): 17 s on 16 vCPUs (AMD EPYC).", "HSE06 single point, 3 runs (cell with vacuum): from 28 s (27 atoms, 4 k-points) to 65 s (45 atoms, 2 k-points) on 16 vCPUs (AMD EPYC), summing to 2.1 min.", "Together these used 4.0 vCPU-hours.", "These runs were for 3 cuts of its faces together."]}}